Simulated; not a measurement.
{"formula": "La2Pd3PtSi4", "space_group": "P-4m2", "property": "optical response and colour of a metal", "method": {"name": "r²SCAN", "program": "dft", "known_error": "In our tests on 21 metals, its reflectance near 633 nm missed the measured one by 4 percentage points in the median, but by 19 to 28 in copper, TiN and AuAl₂, and in an earlier test by 38 in VN."}, "notes": ["The spectrum is that of independent particles, without local fields or spin–orbit coupling. The free electrons' damping isn't calculated, but taken as 0.1 eV. The transitions between bands are smeared by 0.1 eV, and their lifetimes, which would smooth peaks and dips, are left out.", "A reflectance is a flat surface's at normal incidence, and the colour is that of its mirror reflection in daylight. They and ε are means over polarisations. The film is free-standing and has that mean ε, and the sunlight is AM1.5G. The sphere is far smaller than the wavelength, and a value for a range is a mean over photon energy.", "r²SCAN misplaces the f levels of La, so the transitions from or to them are unreliable.", "The lowest plasmon is taken as the first energy at which ε₁ rises through zero with an ε₂ under 2, or under 5 if that zero is sharp. The strongest peak of energy loss can lie far higher. Over 8 eV ε₁ often grazes zero, so the plasmon can be many eV wide, and another zero could have counted. Its energy hasn't been tested against measurement."], "structure": {"cell": {"a": 4.283, "c": 9.988}, "sites": [["La", "2g", 0, 0.5, 0.2556], ["Pd", "1a", 0, 0, 0], ["Pd", "2g", 0, 0.5, 0.6211], ["Pt", "1b", 0.5, 0.5, 0], ["Si", "1c", 0.5, 0.5, 0.5], ["Si", "1d", 0, 0, 0.5], ["Si", "2g", 0, 0.5, 0.8724]], "relaxed_in": "r²SCAN", "starting_structure": "a calculated one from the Alexandria database"}, "values": {"unscreened_plasma_energy_of_free_electrons_eV": 4.43, "least_unscreened_plasma_energy_over_polarisations_eV": 2.81, "polarisation_of_plasmon_and_onset": "across c", "lowest_plasmon_eV": 15.3, "interband_onset_eV": null, "reflectance_percent": {"450 nm": 44, "550 nm": 44, "633 nm": 51, "650 nm": 52}, "permittivity_at_633_nm": {"ε1": -2.5, "ε2": 12}, "interband_ε2": {"0.5 eV": 67, "0.75 eV": 44, "1 eV": 24, "1.25 eV": 21, "1.5 eV": 16, "2 eV": 12, "3 eV": 8.1, "5 eV": 7.5}, "plasmonic_quality_−ε1/ε2_at_633_nm": 0.21, "colour_CIELAB": {"L*": 73, "a*": 3, "b*": 1, "C*": 3}, "sunlight_absorbed_by_an_opaque_piece_percent": 43, "daylight_through_a_10_nm_film_percent": 36, "width_of_hyperbolic_range_eV": 0.0, "absorption_of_a_small_sphere_in_water_um2_per_um3": {"400 to 700 nm": 23, "700 to 1350 nm": 7.1}, "mean_interband_ε2_from_800_to_2500_nm": 31}, "ground_state": {"method": "r²SCAN", "program": "dft", "energy_above_hull_meV_per_atom": 45, "magnetic_order": "none"}, "notes_on_the_results": {"notes": ["The free electrons' plasma energy is 4.43 eV (5.1 across c and 2.8 along c). The plasmon is given for light polarised across c, where the crystal conducts best. That polarisation's ε₁ first rises through zero at 2.19 eV, but with an ε₂ of 13 that is too damped to count as a plasmon. The lowest zero that is sharp, or has little loss, is the plasmon at 15.30 eV.", "Up to 8 eV, the mean ε₂ of the transitions between bands has a local peak of 10 at 4.4 eV. For light polarised across c, the ε₂ of the transitions between bands is already over 1 at 0.3 eV, the lowest energy that is looked at, so no onset is given. A clear window, in which it stays under 1 just above the plasmon, is looked for only where the plasmon lies under 5 eV.", "Between 0.5 and 5 eV, a small sphere of it in water absorbs with its most prominent peak at 3.12 eV, where its cross-section for each volume is 36 μm² per μm³ and ε is −0.80 + 7.0i for the polarisation that absorbs most. By 5 eV that cross-section has risen further, to 57. The sphere's plasmon needs ε₁ near −3.5 and a small ε₂.", "From 5.86 eV to 6.91 eV, ε₁ is negative for one polarisation and positive for another, and that is the widest of several such stretches. But to count as hyperbolic it has to be larger in size than ε₂ in both, and no such range is 0.05 eV wide. Within that stretch it comes nearest at 6.29 eV, where ε is 1.5 + 7.3i across c and −1.5 + 7.5i along c."]}, "run_times": {"this_property": ["r²SCAN single point with independent-particle optics (10 atoms, 294 k-points, 147-point k-mesh for the optics, 156 bands, k·p interpolation between the k-points): 96 s on 4 vCPUs (AMD EPYC)."]}}